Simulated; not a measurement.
{"formula": "Sc2O3", "space_group": "C2/m", "property": "point defect", "of": {"defect": "interstitial Sc"}, "method": {"name": "HSE06 supercell at one k-point, with the atoms held where r²SCAN left them after a search in PBEsol, and corrected for its size", "program": "VASP 6.6.1, with our DFT code for the band gap and the permittivities, and pydefect 0.10.1 for the correction"}, "notes": ["Charges from +3 to −1 were calculated, in a supercell of 75 atoms whose images lie 9.5 Å apart. There, at one mean-value k-point, away from Γ, VASP relaxed 17 defect structures with PBEsol, and then, with r²SCAN, the best at each charge that the defect held. A relaxation stops, often at its first step in the second functional, once it is predicted to gain under 4 meV more in the first or 8 meV in the second, and that gain is counted. One that runs out of steps may have up to 50 meV left. The size correction (after Kumagai and Oba) uses a static permittivity of 22 to 26 by axis.", "VASP then ran HSE06 on five of the defect's structures and on the perfect cell, with the atoms held. Those are the states that were stable in r²SCAN or might become so, with any other spin that lay lowest in PBEsol but that neither of the two could hold, and the hybrid hasn't tested any other charge. The valence-band top is the perfect cell's highest level, moved by r²SCAN's step from its k-point to the true top, and the gap of 5.2 eV is HSE06's by our DFT code.", "Where Sc has a partly filled d or f shell, its levels are less sure, since its structures and spins come from semilocal functionals, and a hybrid too can misplace such a shell.", "Each charge's spin was chosen at a k-point that splits degenerate levels, and in PBEsol unless another came close there, so a higher one may be the true one. Only its likeliest places were calculated, so a lower one may have been missed. Only the nearest neighbours are listed, so longer bonds may be left out.", "The remaining notes are on the crystal's structure and ground state.", "The gap in r²SCAN is typically 20 to 30% too narrow, by our tests."], "caution": "Some of these results are doubtful; see the notes after them.", "values": {"host_band_gap_eV": 5.23, "stable_charges": [3, 2, 1, 0], "transition_levels": [{"charges": "+3/+2", "above_valence_band_eV": 3.98, "below_conduction_band_eV": 1.25}, {"charges": "+2/+1", "above_valence_band_eV": 4.52, "below_conduction_band_eV": 0.71}, {"charges": "+1/0", "above_valence_band_eV": null, "below_conduction_band_eV": null}]}, "structure": {"cell": {"a": 13.244, "b": 3.192, "c": 7.995, "beta": 100.61}, "sites": [["Sc", "4i", 0.1358, 0, 0.4867], ["Sc", "4i", 0.1917, 0, 0.1365], ["Sc", "4i", 0.4689, 0, 0.184], ["O", "2a", 0, 0, 0], ["O", "4i", 0.033, 0, 0.6586], ["O", "4i", 0.2907, 0, 0.3785], ["O", "4i", 0.3263, 0, 0.0349], ["O", "4i", 0.3741, 0, 0.7206]], "relaxed_in": "r²SCAN", "starting_structure": "a calculated one from the Open Quantum Materials Database"}, "ground_state": {"method": "r²SCAN", "program": "our DFT code", "energy_above_hull_meV_per_atom": 66, "magnetic_order": "none"}, "notes_on_the_results": {"notes": ["A carrier is widely spread in the hybrid. In so small a cell its exchange with itself and the size correction then make its level too deep, so that isn't settled.", "As the Fermi level rises through the gap, the defect's charge goes from +3 to +2, then +1, then 0. (+3/+2) lies 3.98 eV above the valence-band top and 1.25 eV below the conduction-band bottom. (+2/+1) lies 4.52 eV above the valence-band top and 0.71 eV below the conduction-band bottom. (+1/0) isn't settled, and came out 4.99 eV above the valence-band top and 0.24 eV below the conduction-band bottom. No negative state was found to be stable in the gap (though the crossing (0/−1) lies only 0.12 eV inside the conduction band).", "Counting from the valence-band top, the study from r²SCAN's energies, in the same gap, has (+3/+2) at 3.80 eV; (+2/+1) at 4.20 eV; (+1/0) at 5.18 eV.", "At a charge of +3, it has 7 O at 2.00 to 2.40 Å. At a charge of +2, with one unpaired electron and 70% of the atoms' spin on two Sc, it has 7 O at 2.10 to 2.33 Å and 2 Sc at 2.52 Å. At a charge of +1, with two unpaired electrons and 65% of the atoms' spin on three Sc, it has 7 O at 2.12 to 2.38 Å and 2 Sc at 2.51 Å. At a charge of 0, with three unpaired electrons and 57% of the atoms' spin on three Sc, it has 7 O at 2.13 to 2.40 Å and 2 Sc at 2.52 Å.", "At a charge of 0 a carrier has a wide orbital, which in so small a cell gains up to 0.16 eV too much by exchange with itself, so it may be bound that much less.", "HSE06 often makes so wide a gap too narrow, by a few tenths of an eV or, in the widest, by over 2 eV, so levels may lie further from one edge or both than is given, and one just inside the true gap may be missed.", "The remaining notes are on the crystal's structure and ground state.", "The crystal lies 66 meV per atom above another structure of this formula, a measured one (COD 4501808) in space group Ia-3."], "on_the_method": {"known_error": "This sort of defect wasn't checked systematically, but donors' levels deeper than 0.1 eV were 0.3 eV from measured ones on average, and anion vacancies' 0.5 eV."}}, "run_times": {"this_property": ["Our DFT code, r²SCAN single point (15 atoms, 60 k-points): 5 s on 4 vCPUs (Intel Xeon 6975P-C).", "Our DFT code, HSE06 single point with band energies (15 atoms, 36 k-points, bands at 4 k-points): 59 s on 16 vCPUs (AMD EPYC).", "Our DFT code, r²SCAN single point with band energies (15 atoms, 144 k-points, bands at 4 k-points): 13 s on 4 vCPUs (Intel Xeon 6975P-C).", "Our DFT code, r²SCAN DFPT Γ-point phonons, permittivity and Born charges with their ground state (15 atoms, 60 k-points, further k-points of its own for the field's response): 23 s on 16 vCPUs (AMD EPYC).", "pydefect, finite-size charge corrections, 23 runs: 2 to 4 s each on 4 vCPUs, summing to 53 s.", "Its runs, timed or not, include those on the perfect crystal, and the semilocal search for the defect's structures."]}}